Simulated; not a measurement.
{"series": "Defects on Zn's site in ZnO, at a charge of +1, as scatterers of heat", "what_changes": "the guest", "about": "These values are gathered from the members' own records, and the series may have further members that aren't given here. A pair of members is compared in the methods that have both. The methods disagree on it if two put it in opposite orders, each by more than any stated margin, and it's otherwise too close to tell if one is within that margin. Signs are counted likewise. A percentage is null where the mean size is within the margin. Agreement between methods doesn't show that they're right.", "quantities": [{"quantity": "the thermal resistivity that 1e20 defects per cm³ add at 300 K, in m K/kW", "methods_and_checks": ["Each value is from VASP's force constants in that method, our T-matrix for one defect, and phono3py's Boltzmann equation, with our own sum over the three lowest branches. HSE06 and PBEsol take part of their force constants from r²SCAN, so the three aren't independent. Scattering by free carriers is left out, and for dopants that give them the measured added resistivity is typically four times r²SCAN's. For other impurities r²SCAN's is typically off by a factor of 1.6, either way. Both missed our pass mark of 1.5. Defects nearly always lower the conductivity, so the tally of signs says little here."], "members": [{"member": "B", "r²SCAN": 8.34, "HSE06": 7.08, "PBEsol": 8.2}, {"member": "Al", "r²SCAN": 4.83, "HSE06": 3.84, "PBEsol": 4.68}, {"member": "Sc", "r²SCAN": 3.98, "HSE06": 2.96, "PBEsol": 3.46}, {"member": "V", "r²SCAN": 2.34, "HSE06": 1.88}, {"member": "Cr", "note": "It's rough in PBEsol, for a reason that its own record gives.", "r²SCAN": 9.38, "HSE06": 8.71, "PBEsol": 14.8}, {"member": "Mn", "r²SCAN": 7.57, "HSE06": 8.31, "PBEsol": 7.99}, {"member": "Fe", "r²SCAN": 1.89, "HSE06": 1.61, "PBEsol": 1.87}, {"member": "Co", "r²SCAN": 2.32, "HSE06": 2.07}, {"member": "Ni", "r²SCAN": 1.97, "HSE06": 1.81, "PBEsol": 1.84}, {"member": "Cu", "r²SCAN": 5.15}, {"member": "Ga", "r²SCAN": 2.07, "HSE06": 1.66, "PBEsol": 2.09}, {"member": "As", "note": "It's rough in PBEsol, for a reason that its own record gives. ", "r²SCAN": 22.2, "HSE06": 22.4, "PBEsol": 38.0}, {"member": "Y", "r²SCAN": 12.4, "HSE06": 10.3, "PBEsol": 11.4}, {"member": "Pd", "r²SCAN": 11.7, "HSE06": 7.72, "PBEsol": 12.9}, {"member": "In", "r²SCAN": 7.38, "HSE06": 5.91, "PBEsol": 7.12}, {"member": "Sb", "r²SCAN": 25.8, "HSE06": 26.4}, {"member": "La", "r²SCAN": 19.4, "HSE06": 17.9, "PBEsol": 19.6}, {"member": "Er", "r²SCAN": 17.8, "HSE06": 16.3, "PBEsol": 17.8}, {"member": "Au", "note": "In r²SCAN the guest has moved 0.6 Å off the site of the Zn that it replaces, so it isn't a plain substitution.", "r²SCAN": 19.4, "HSE06": 19.0, "PBEsol": 19.7}, {"member": "Bi", "r²SCAN": 22.6, "HSE06": 22.7, "PBEsol": 22.9}], "agreement": {"all methods": {"on_each_member's_sign": {"agree": 19, "disagree": 0}, "on_each_pair's_order": {"agree": 161, "disagree": 9, "too_close_to_tell": 1}}, "HSE06 against r²SCAN": {"on_each_member's_sign": {"agree": 19, "disagree": 0}, "on_each_pair's_order": {"agree": 165, "disagree": 5, "too_close_to_tell": 1}, "mean_difference": -0.779, "mean_absolute_difference_as_percent_of_the_mean_size": 8.9, "mean_absolute_difference_in_changes_between_members_as_percent_of_their_mean_size": 12.5}, "PBEsol against r²SCAN": {"on_each_member's_sign": {"agree": 16, "disagree": 0}, "on_each_pair's_order": {"agree": 114, "disagree": 5, "too_close_to_tell": 1}, "mean_difference": 1.34, "mean_absolute_difference_as_percent_of_the_mean_size": 15.0, "mean_absolute_difference_in_changes_between_members_as_percent_of_their_mean_size": 34.5}}}, {"quantity": "the fall in the conductivity, as a mean over directions, at 300 K with 1e20 defects per cm³, in per cent", "methods_and_checks": ["Each value is from VASP's force constants in that method, our T-matrix for one defect, and phono3py's Boltzmann equation, with our own sum over the three lowest branches. HSE06 and PBEsol take part of their force constants from r²SCAN, so the three aren't independent. Scattering by free carriers is left out, and for dopants that give them the measured added resistivity is typically four times r²SCAN's. For other impurities r²SCAN's is typically off by a factor of 1.6, either way. Both missed our pass mark of 1.5. Defects nearly always lower the conductivity, so the tally of signs says little here."], "members": [{"member": "B", "r²SCAN": 27.6, "HSE06": 26.8, "PBEsol": 26.5}, {"member": "Al", "r²SCAN": 18.1, "HSE06": 16.5, "PBEsol": 17.1}, {"member": "Sc", "r²SCAN": 15.3, "HSE06": 13.2, "PBEsol": 13.2}, {"member": "V", "r²SCAN": 9.7, "HSE06": 8.8}, {"member": "Cr", "note": "It's rough in PBEsol, for a reason that its own record gives.", "r²SCAN": 30.0, "HSE06": 31.0, "PBEsol": 39.4}, {"member": "Mn", "r²SCAN": 25.7, "HSE06": 30.0, "PBEsol": 26.0}, {"member": "Fe", "r²SCAN": 7.9, "HSE06": 7.7, "PBEsol": 7.6}, {"member": "Co", "r²SCAN": 9.6, "HSE06": 9.6}, {"member": "Ni", "r²SCAN": 8.3, "HSE06": 8.5, "PBEsol": 7.5}, {"member": "Cu", "r²SCAN": 19.0}, {"member": "Ga", "r²SCAN": 8.6, "HSE06": 7.9, "PBEsol": 8.4}, {"member": "As", "note": "It's rough in PBEsol, for a reason that its own record gives. ", "r²SCAN": 50.3, "HSE06": 53.6, "PBEsol": 62.6}, {"member": "Y", "r²SCAN": 36.2, "HSE06": 34.8, "PBEsol": 33.3}, {"member": "Pd", "r²SCAN": 34.8, "HSE06": 28.5, "PBEsol": 36.2}, {"member": "In", "r²SCAN": 25.2, "HSE06": 23.4, "PBEsol": 23.8}, {"member": "Sb", "r²SCAN": 54.0, "HSE06": 57.6}, {"member": "La", "r²SCAN": 47.0, "HSE06": 48.0, "PBEsol": 46.3}, {"member": "Er", "r²SCAN": 44.7, "HSE06": 45.6, "PBEsol": 43.9}, {"member": "Au", "note": "In r²SCAN the guest has moved 0.6 Å off the site of the Zn that it replaces, so it isn't a plain substitution.", "r²SCAN": 46.9, "HSE06": 49.4, "PBEsol": 46.4}, {"member": "Bi", "r²SCAN": 50.7, "HSE06": 53.9, "PBEsol": 50.2}], "agreement": {"margin": 1.0, "all methods": {"on_each_member's_sign": {"agree": 19, "disagree": 0}, "on_each_pair's_order": {"agree": 155, "disagree": 5, "too_close_to_tell": 11}}, "HSE06 against r²SCAN": {"on_each_member's_sign": {"agree": 19, "disagree": 0}, "on_each_pair's_order": {"agree": 157, "disagree": 3, "too_close_to_tell": 11}, "mean_difference": 0.221, "mean_absolute_difference_as_percent_of_the_mean_size": 6.5, "mean_absolute_difference_in_changes_between_members_as_percent_of_their_mean_size": 14.6}, "PBEsol against r²SCAN": {"on_each_member's_sign": {"agree": 16, "disagree": 0}, "on_each_pair's_order": {"agree": 110, "disagree": 3, "too_close_to_tell": 7}, "mean_difference": 0.694, "mean_absolute_difference_as_percent_of_the_mean_size": 7.5, "mean_absolute_difference_in_changes_between_members_as_percent_of_their_mean_size": 19.9}}}, {"quantity": "the guest's mean stiffness against being moved alone, as a change in per cent from that of the atom that it replaces", "methods_and_checks": ["Each value is from VASP's force constants in that method, our T-matrix for one defect, and phono3py's Boltzmann equation, with our own sum over the three lowest branches. HSE06 and PBEsol take part of their force constants from r²SCAN, so the three aren't independent. Scattering by free carriers is left out, and for dopants that give them the measured added resistivity is typically four times r²SCAN's. For other impurities r²SCAN's is typically off by a factor of 1.6, either way. Both missed our pass mark of 1.5."], "members": [{"member": "B", "r²SCAN": 85.0, "HSE06": 95.0, "PBEsol": 93.0}, {"member": "Al", "r²SCAN": 120.0, "HSE06": 119.0, "PBEsol": 115.0}, {"member": "Sc", "r²SCAN": 79.0, "HSE06": 84.0, "PBEsol": 81.0}, {"member": "V", "r²SCAN": 72.0, "HSE06": 79.0}, {"member": "Cr", "note": "It's rough in PBEsol, for a reason that its own record gives.", "r²SCAN": 72.0, "HSE06": 72.0, "PBEsol": 85.0}, {"member": "Mn", "r²SCAN": 20.0, "HSE06": 32.0, "PBEsol": 25.0}, {"member": "Fe", "r²SCAN": 75.0, "HSE06": 83.0, "PBEsol": 67.0}, {"member": "Co", "r²SCAN": 42.0, "HSE06": 50.0}, {"member": "Ni", "r²SCAN": 46.0, "HSE06": 60.0, "PBEsol": 31.0}, {"member": "Cu", "r²SCAN": 0.0}, {"member": "Ga", "r²SCAN": 90.0, "HSE06": 89.0, "PBEsol": 84.0}, {"member": "As", "note": "It's rough in PBEsol, for a reason that its own record gives. ", "r²SCAN": 68.0, "HSE06": 84.0, "PBEsol": 32.0}, {"member": "Y", "r²SCAN": 65.0, "HSE06": 72.0, "PBEsol": 69.0}, {"member": "Pd", "r²SCAN": 0.0, "HSE06": 14.0, "PBEsol": -6.0}, {"member": "In", "r²SCAN": 67.0, "HSE06": 74.0, "PBEsol": 66.0}, {"member": "Sb", "r²SCAN": 46.0, "HSE06": 55.0}, {"member": "La", "r²SCAN": 34.0, "HSE06": 41.0, "PBEsol": 38.0}, {"member": "Er", "r²SCAN": 79.0, "HSE06": 87.0, "PBEsol": 85.0}, {"member": "Au", "note": "In r²SCAN the guest has moved 0.6 Å off the site of the Zn that it replaces, so it isn't a plain substitution.", "r²SCAN": 31.0, "HSE06": 55.0, "PBEsol": 37.0}, {"member": "Bi", "r²SCAN": 56.0, "HSE06": 61.0, "PBEsol": 57.0}], "agreement": {"margin": 2.0, "all methods": {"on_each_member's_sign": {"agree": 18, "disagree": 1}, "on_each_pair's_order": {"agree": 140, "disagree": 14, "too_close_to_tell": 17}}, "HSE06 against r²SCAN": {"on_each_member's_sign": {"agree": 18, "disagree": 0, "too_close_to_tell": 1}, "on_each_pair's_order": {"agree": 153, "disagree": 5, "too_close_to_tell": 13}, "mean_difference": 8.37, "mean_absolute_difference_as_percent_of_the_mean_size": 14.2, "mean_absolute_difference_in_changes_between_members_as_percent_of_their_mean_size": 21.1}, "PBEsol against r²SCAN": {"on_each_member's_sign": {"agree": 15, "disagree": 0, "too_close_to_tell": 1}, "on_each_pair's_order": {"agree": 101, "disagree": 9, "too_close_to_tell": 10}, "mean_difference": -1.75, "mean_absolute_difference_as_percent_of_the_mean_size": 12.8, "mean_absolute_difference_in_changes_between_members_as_percent_of_their_mean_size": 35.3}}}]}